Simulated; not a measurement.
{"formula": "C20H26N4NiO8", "space_group": "P-1", "property": "band gap", "method": {"name": "HSE06, without phonons or spin–orbit coupling, but for the values that name the coupling", "program": "dft", "known_error": ""}, "notes": ["If this gap lies between the filled and the empty d levels of Ni, HSE06 may overstate it, since in pyrite it sets such levels over 1 eV farther apart than GW does (Zhang and Jiang, 2021, Front. Chem. 9, 747972).", "Coordinates of k are in the reciprocal axes of the conventional cell."], "caution": "The crystal's structure or ground state is in some doubt; see the notes after the results.", "values": {"band_gap_eV": 3.48, "gap_type": "direct", "valence_top_at": "zone-boundary point k = (0, 0.5, −0.5)", "conduction_bottom_at": "zone-boundary point k = (0, 0.5, −0.5)", "least_direct_gap_eV": 3.48, "band_gap_with_spin_orbit_eV": 3.48}, "structure": {"cell": {"a": 6.253, "b": 6.863, "c": 12.391, "alpha": 91.02, "beta": 100.32, "gamma": 98.42}, "sites": [["N", "2i", 0.041, 0.7661, 0.471], ["N", "2i", 0.1989, 0.2126, 0.9709], ["H", "2i", 0.0083, 0.284, 0.6983], ["H", "2i", 0.073, 0.6963, 0.6317], ["H", "2i", 0.0589, 0.3665, 0.0516], ["H", "2i", 0.1115, 0.0738, 0.6564], ["H", "2i", 0.2143, 0.0909, 0.277], ["H", "2i", 0.2385, 0.547, 0.8207], ["H", "2i", 0.2529, 0.3131, 0.6411], ["H", "2i", 0.3501, 0.755, 0.4296], ["H", "2i", 0.2992, 0.9943, 0.4658], ["H", "2i", 0.3499, 0.416, 0.3412], ["H", "2i", 0.315, 0.7984, 0.1883], ["H", "2i", 0.3534, 0.8218, 0.5687], ["H", "2i", 0.4698, 0.3513, 0.9178], ["Ni", "1a", 0, 0, 0], ["C", "2i", 0.0481, 0.3029, 0.4447], ["C", "2i", 0.0915, 0.2258, 0.6372], ["C", "2i", 0.2743, 0.8385, 0.4844], ["C", "2i", 0.2815, 0.8526, 0.871], ["C", "2i", 0.3362, 0.69, 0.818], ["C", "2i", 0.3624, 0.2121, 0.9199], ["C", "2i", 0.3569, 0.1043, 0.238], ["C", "2i", 0.409, 0.0409, 0.8678], ["C", "2i", 0.4114, 0.9431, 0.187], ["C", "2i", 0.4846, 0.2902, 0.2353], ["O", "2i", 0.1131, 0.8247, 0.9218], ["O", "2i", 0.1845, 0.3975, 0.0128], ["O", "2i", 0.2471, 0.3606, 0.4494], ["O", "2i", 0.4389, 0.453, 0.2832]], "relaxed_in": "r²SCAN+rVV10", "starting_structure": "a measured one from the Crystallography Open Database"}, "ground_state": {"method": "r²SCAN+rVV10", "program": "dft", "energy_above_hull_meV_per_atom": 228, "band_gap_eV": 1.78, "magnetic_order": "none"}, "notes_on_the_results": {"notes": ["Spin–orbit coupling doesn't change the gap in r²SCAN on this structure, and so is taken not to change HSE06's.", "The remaining notes are on the crystal's structure and ground state.", "The crystal's relaxation moved far from the starting structure.", "Its volume ends 9% smaller than in the measured structure from which it began. The calculation leaves out thermal and zero-point expansion."]}, "run_times": {"this_property": ["HSE06 single point with band energies (59 atoms, 24 k-points, bands at 4 k-points): 56 s on 32 vCPUs (Intel Xeon).", "r²SCAN single point, 2 runs (59 atoms): 11 s (24 k-points) and 35 s (80 k-points) on 16 vCPUs (Intel Xeon).", "r²SCAN single point with band energies, 2 runs (59 atoms, 24 k-points): 28 s (bands at 52 k-points) and 44 s (bands at 103 k-points) on 16 vCPUs (Intel Xeon).", "r²SCAN+SOC single point with band energies (59 atoms, 24 k-points, with a search for the band edges over many further k-points): 59 s on 16 vCPUs (Intel Xeon).", "Together these used 77 vCPU-minutes.", "Of these, the runs added for a study of the band edges with spin–orbit coupling (methods run: r²SCAN, r²SCAN+SOC) used 47 vCPU-minutes.", "A calculation may also rest on runs that weren't added for it."]}}